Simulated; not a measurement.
{"formula": "Ce6CO5", "space_group": "C2/m", "property": "band gap", "method": {"name": "HSE06, without phonons or spin–orbit coupling", "program": "dft", "known_error": "In our tests HSE06 left no gap in two magnets that are measured to have one of about 1 eV or more."}, "notes": ["The calculation keeps the crystal's symmetry, so it could miss a gap that needs orbitals or charges to order, or atoms to pair.", "The remaining notes are on the crystal's structure and ground state.", "r²SCAN leaves the 4f electron of trivalent Ce at the Fermi level, which can make an insulator a metal. A partly filled 4f shell has several states in r²SCAN, and a calculation can end in one that is up to 0.1 eV per atom above the lowest.", "Without a U, r²SCAN can turn an insulating oxide or halide with moments into a metal.", "r²SCAN can give a metal moments that are too large, or that the real one lacks, and can choose the wrong order."], "caution": "The crystal's structure or ground state is in some doubt; see the notes after the results.", "structure": {"cell": {"a": 6.197, "b": 10.747, "c": 6.202, "beta": 109.59}, "sites": [["Ce", "4i", 0.2508, 0, 0.7513], ["Ce", "8j", 0.2501, 0.3336, 0.7495], ["C", "2a", 0, 0, 0], ["O", "2d", 0, 0.5, 0.5], ["O", "4g", 0, 0.3325, 0], ["O", "4h", 0, 0.1607, 0.5]], "relaxed_in": "r²SCAN", "starting_structure": "a calculated one from the Alexandria database"}, "values": {"band_gap_eV": 0.0, "sizes_of_the_largest_moments_within_atomic_spheres_μB": {"Ce": 0.93}}, "ground_state": {"method": "r²SCAN", "program": "dft", "energy_above_hull_meV_per_atom": 0, "band_gap_eV": 0.0, "magnetic_order": "antiferromagnetic", "kind_of_order_is_decided_in_this_method": false}, "notes_on_the_results": {"notes": ["The remaining notes are on the crystal's structure and ground state.", "The magnetic order is undecided, since the lowest states are too close to rank with confidence."]}, "run_times": {"this_property": ["HSE06 single point with band energies, 2 runs (24 atoms, 48 k-points, bands at 13 k-points, spin-polarised): 32 to 44 min each on 32 vCPUs (Intel Xeon).", "PBEsol+U single point, 2 runs (24 atoms, 8 k-points, spin-polarised): 30 to 55 s each on 4 vCPUs (Intel Xeon).", "PBEsol+U search for the lowest filling of the orbitals (24 atoms, 8 k-points, spin-polarised, light settings): 89 s on 4 vCPUs (Intel Xeon).", "Together these used 41 vCPU-hours."]}}